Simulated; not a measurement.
{"material": "amorphous In₂O₃", "defect": "Ag in place of In", "method": "These results are calculated by density functional theory, in the hybrid HSE06 unless a key names another functional. The film is modelled by 6 periodic cells, with no surface, which were chosen from 8 for a low energy and a wide gap. First the learned potential PET-MAD-S 1.6 quenched them from the melt at about 60 K/ps, with springs to keep hot anions from pairing. r²SCAN then aged each by keeping whichever of over 100 local disturbances lowered it, and r²SCAN+rVV10 relaxed it to zero stress. Plain r²SCAN then relaxed its atoms once more. Each site is a random In atom of a cell. The film only relaxes about the defect, and isn't melted or annealed with it, so an impurity that was there during growth may be bonded otherwise. Our plane-wave PAW DFT code relaxed each charge at fixed volume and spin, first in r²SCAN (500 eV) from distorted starts and from the neighbouring charges' structures, and then in HSE06 (450 eV) from the best of those, at the k-point (¼, ¼, ¼), with Γ too for the band edges. Spin–orbit coupling and zero-point motion are left out. Charged cells have Kumagai and Oba's correction, and vertical levels that of Gake et al., both in our own code, with the film's dielectric constants from perturbation theory in r²SCAN, at Γ in one to three of its cells.", "known_error": "In our tests, mostly on vacancies, H and main-group guests in oxides and nitrides, a site's thermodynamic level in HSE06 moved by 0.05 eV in VASP at the same structures (root mean square), by 0.2 in a cell four times as large, and by 0.2 with 60% more starts, which moved a mean of six sites by 0.1. Most hardly moved, and a few by 1 eV or more. Those starts moved HSE06's vertical levels by 0.4 eV, and formation energies in both HSE06 and r²SCAN by 0.2, apart from two sites in Si₃N₄. Where we compared them, HSE06's gaps of such cells lay from about 1.5 eV under measured ones (SiO₂ and AlN) to about 1 over (Nb₂O₅), so whether a level near an edge is in a real film's gap isn't settled.", "check_against_measurements": "In HSE06, eleven vertical levels in amorphous oxides were 0.9 eV from measured absorption, photoemission and detrapping energies (root mean square), which misses our bar of 0.6, though an absorption also has the attraction that these leave out. The error in a change was 1.2 eV, against 2.1 for predicting none. HSE06's thermodynamic levels in two silicate glasses failed against redox potentials in melts: under 80% of pairs were in order, and changes were worse than predicting none. A melt compensates each charge and these cells don't, and the errors follow the defect's charge, by about 1 eV for each unit.", "definitions": "A level is the Fermi level at which two relaxed charges are equal in energy, whatever barrier lies between them. A vertical level keeps the atoms of its first charge, and has no attraction between electron and hole. Each method's edges are its own highest filled and lowest empty levels of the same cell with nothing added. They can be tail states, and they and the film's own traps can lie on the miscoordinated atoms that a fast quench leaves. U is the level at which a charge gains an electron less that at which it loses one. It is given only at sites where every carrier is on or beside the defect, and the spin on the Ag changes in both steps with no bond between anions made or broken, so its mean needn't be the difference of the mean levels. A carrier counts as spread if under about half of it lies in a sphere of 15 atoms' volume. So small a cell can't hold a shallow, hydrogen-like state. A state with no unpaired electron is spin-restricted. Each method has its own state of each charge, which is the lowest that it found, except that one with a spread carrier has to be 0.7 eV lower to count, and one with a carrier trapped elsewhere 0.5 eV. Charges that weren't tried can be lower, as the film itself can trap further carriers. A bond is any contact within 0.45 Å of the covalent radii's sum that no third atom bridges at over 80°. Formation energies have the Fermi level at the method's own valence edge, and exchange atoms with fcc Ag and tetragonal In. They leave out what the glass itself gained, where undoing the defect shows a gain. If the Ag held all the change, its formal valence would be the charge plus 3. An atom's spin or share is that in its Voronoi cell.", "charges_tried": ["+1", "0", "−1", "−2"], "site": "5 of 6", "place_angstrom": [5.38, -0.2, 6.3], "bonds_of_the_In_that_was_there_in_r2scan": "O at 2.13, O at 2.18, O at 2.18, O at 2.18, O at 2.29, O at 2.29 Å", "the_host_cells_atoms_by_number_of_bonds_in_r2scan": {"In": {"4": 1, "5": 16, "6": 25}, "O": {"3": 18, "4": 45}}, "structure_before_relaxing_made_from_the_r2scan_host": {"lattice_angstrom": [[11.082, 0.088, -0.515], [0.084, 11.219, 0.023], [-0.516, 0.017, 11.372]], "positions_angstrom": {"In1": [3.21, 7.1, 1.6], "In2": [7.76, 7.06, 2.15], "In3": [7.23, 2.77, 7.62], "In4": [1.59, 1.68, 11.07], "In5": [4.67, 5.06, 7.81], "In6": [4.17, 2.0, 8.85], "In7": [0.44, 5.51, 0.31], "In8": [4.69, 6.57, 4.82], "In9": [-0.03, 9.4, 11.03], "In10": [6.62, 4.74, 10.38], "In11": [10.27, 2.87, 4.94], "In12": [2.03, 4.19, 6.14], "In13": [7.79, 0.8, 4.27], "In14": [5.88, 9.59, 2.87], "In15": [7.46, 8.31, 5.59], "In16": [10.37, 0.81, 7.76], "In17": [8.93, 3.39, 1.87], "In18": [9.41, 5.43, 7.63], "In19": [0.04, 0.72, 2.55], "In20": [10.26, 8.63, 7.57], "In21": [7.61, 4.67, 4.9], "In22": [3.17, 10.27, 1.17], "In23": [1.41, 6.4, 8.99], "In24": [2.42, 9.97, 8.76], "In25": [5.77, 4.24, 2.2], "In26": [1.27, 4.18, 2.99], "In27": [5.88, 1.47, 0.74], "In28": [9.35, 2.78, 10.25], "In29": [10.54, 6.9, 4.77], "In30": [8.58, 10.85, 1.21], "In31": [5.67, 8.15, 8.27], "In32": [0.11, 8.11, 2.44], "In33": [7.49, 10.87, 8.99], "In34": [2.67, 9.39, 4.57], "In35": [10.71, 10.42, 4.84], "In36": [3.27, 1.39, 3.31], "In37": [5.89, 9.52, -0.27], "In38": [2.15, 0.8, 6.39], "In39": [2.9, 4.56, 11.06], "In40": [8.24, 7.45, 10.25], "In41": [4.92, 3.01, 5.35], "O42": [6.7, 10.21, 4.72], "O43": [1.82, 8.74, 1.4], "O44": [0.97, 8.45, 9.26], "O45": [10.6, 10.17, 0.95], "O46": [9.93, 4.34, 0.31], "O47": [9.5, 8.92, 5.66], "O48": [8.37, 2.82, 3.85], "O49": [9.68, 10.19, 8.94], "O50": [6.86, 9.66, 7.29], "O51": [3.96, 1.11, 5.29], "O52": [8.23, 4.2, 9.09], "O53": [4.55, 5.49, 1.16], "O54": [7.71, 6.32, 0.2], "O55": [0.66, 10.52, 7.33], "O56": [10.6, 7.63, -0.2], "O57": [1.55, 10.74, 10.7], "O58": [6.84, 0.37, 2.34], "O59": [4.86, 2.38, 2.39], "O60": [2.57, 0.8, 8.45], "O61": [7.72, 5.04, 2.74], "O62": [6.73, 0.17, 10.93], "O63": [2.75, 3.33, 4.2], "O64": [5.63, 3.45, 9.09], "O65": [1.21, 6.13, 2.27], "O66": [6.93, 8.95, 9.85], "O67": [3.42, 7.65, 3.67], "O68": [1.97, 0.9, 1.71], "O69": [6.42, 7.64, 3.71], "O70": [8.74, 7.32, 8.28], "O71": [9.57, 11.17, 3.2], "O72": [7.42, 9.04, 1.39], "O73": [0.33, 4.84, 4.98], "O74": [9.01, 3.77, 6.41], "O75": [10.92, 2.77, 2.84], "O76": [11.05, 2.01, 9.34], "O77": [1.33, 0.1, 4.44], "O78": [5.76, 7.34, 6.39], "O79": [4.69, 11.21, 0.14], "O80": [4.67, 8.66, 1.22], "O81": [0.08, 6.66, 7.31], "O82": [2.88, 4.98, 8.99], "O83": [5.43, 4.7, 4.19], "O84": [6.99, 3.3, 0.66], "O85": [9.53, 1.6, 0.71], "O86": [5.79, 12.0, 8.19], "O87": [5.74, 6.25, 9.14], "O88": [3.49, 2.55, 10.79], "O89": [9.59, 0.9, 5.74], "O90": [1.75, 3.68, 0.8], "O91": [9.65, 7.33, 2.91], "O92": [4.15, 9.03, 9.37], "O93": [0.89, 2.47, 6.62], "O94": [6.27, 4.3, 6.54], "O95": [0.7, 8.58, 4.52], "O96": [3.92, 10.51, 3.19], "O97": [3.43, 9.99, 6.46], "O98": [1.84, 6.4, 11.13], "O99": [6.57, 1.68, 5.75], "O100": [8.49, 1.46, 8.64], "O101": [3.35, 5.79, 6.27], "O102": [3.7, 3.16, 7.07], "O103": [-0.19, 5.17, 9.62], "O104": [8.58, 6.38, 5.56], "Ag105": [5.38, -0.2, 6.3]}}, "gap_in_hse06_ev": 2.21, "gap_in_r2scan_ev": 1.24, "levels": [{"charges": "+1/0", "above_valence_edge_in_hse06_ev": 0.69, "below_conduction_edge_in_hse06_ev": 1.52, "above_valence_edge_in_r2scan_ev": 0.19, "notes_on_hse06": ["Here the spin changes on the atoms beside the Ag, and hardly on the Ag itself."]}, {"charges": "0/−1", "above_valence_edge_in_hse06_ev": 1.45, "below_conduction_edge_in_hse06_ev": 0.76, "above_valence_edge_in_r2scan_ev": 1.0}, {"charges": "−1/−2", "above_valence_edge_in_hse06_ev": 2.31, "below_conduction_edge_in_hse06_ev": -0.1, "above_valence_edge_in_r2scan_ev": 1.65, "notes_on_hse06": ["Here it lies above the conduction edge, so charge −2 is at best metastable."]}], "vertical_levels": [{"from_charge": "+1", "to_charge": "0", "above_valence_edge_in_hse06_ev": 1.83, "below_conduction_edge_in_hse06_ev": 0.38}, {"from_charge": "0", "to_charge": "+1", "above_valence_edge_in_hse06_ev": -0.18, "below_conduction_edge_in_hse06_ev": 2.39, "notes_on_hse06": ["Here it lies within the valence band."]}, {"from_charge": "0", "to_charge": "−1", "above_valence_edge_in_hse06_ev": 2.85, "below_conduction_edge_in_hse06_ev": -0.64, "notes_on_hse06": ["Here it lies within the conduction band."]}, {"from_charge": "−1", "to_charge": "0", "above_valence_edge_in_hse06_ev": 0.46, "below_conduction_edge_in_hse06_ev": 1.75}, {"from_charge": "−1", "to_charge": "−2", "above_valence_edge_in_hse06_ev": 3.38, "below_conduction_edge_in_hse06_ev": -1.17, "notes_on_hse06": ["Here it lies within the conduction band."]}, {"from_charge": "−2", "to_charge": "−1", "above_valence_edge_in_hse06_ev": 1.26, "below_conduction_edge_in_hse06_ev": 0.95}], "u_by_charge_in_hse06_ev": {"−1": 0.85}, "states_in_hse06": [{"charge": "+1", "unpaired_electrons": 1, "carriers": "on or beside the defect", "lowest_of_the_charges_tried_at_fermi_levels": "below 0.69 eV", "formation_energy_in_r2scan_ev": 4.53, "correction_included_in_hse06_ev": 0.15, "bonds_of_the_added_Ag": "O at 1.94, O at 2.02, O at 2.02, O at 2.09, O at 2.33 Å", "atoms_with_most_spin": [{"atom": "O99", "spin": 0.73, "from_the_added_atom_angstrom": 2.3, "bonds": "In at 2.16, In at 2.30, Ag at 2.33, In at 2.40 Å"}, {"atom": "Ag105", "spin": 0.1}], "other_minima": [{"uncorrected_energy_over_this_in_hse06_ev": 0.72, "unpaired_electrons": 3}, {"uncorrected_energy_over_this_in_hse06_ev": 0.75, "unpaired_electrons": 3}], "unpaired_electrons_tried_in_either_method": [1, 3], "starts": {"HSE06": 6, "r²SCAN": 19}, "largest_force_ev_per_angstrom": 0.025, "relaxed_positions_of_atoms_that_moved_over_0.15_angstrom": {"In12": [1.87, 4.26, 6.65], "In16": [10.52, 1.24, 7.56], "In20": [10.15, 8.74, 7.62], "In23": [1.23, 6.47, 9.09], "In24": [2.28, 9.96, 8.66], "In26": [1.39, 4.16, 3.13], "In31": [5.52, 8.15, 8.26], "In36": [3.44, 1.31, 3.28], "In38": [2.36, 0.91, 6.33], "In40": [8.35, 7.74, 10.21], "In41": [4.7, 3.19, 5.34], "O49": [9.38, 9.75, 9.37], "O50": [6.92, 9.84, 7.25], "O51": [4.27, 1.06, 5.31], "O54": [7.78, 6.45, 0.06], "O55": [0.27, 10.47, 7.56], "O63": [2.79, 3.09, 4.23], "O66": [6.75, 8.97, 9.74], "O70": [8.6, 7.33, 8.21], "O73": [0.43, 4.8, 5.17], "O78": [5.71, 7.52, 6.35], "O82": [2.56, 4.93, 8.7], "O86": [5.85, 12.1, 8.08], "O87": [5.5, 6.25, 9.15], "O88": [3.36, 2.56, 10.71], "O89": [9.59, 1.0, 5.62], "O93": [0.78, 2.38, 6.76], "O97": [2.99, 9.98, 6.53], "O99": [6.69, 1.88, 5.63], "O101": [3.52, 5.49, 6.11], "O102": [3.55, 2.97, 7.08], "O103": [-0.33, 5.25, 9.7], "Ag105": [5.69, -0.11, 6.3]}}, {"charge": "0", "unpaired_electrons": 0, "carriers": "on or beside the defect", "lowest_of_the_charges_tried_at_fermi_levels": "above 0.69 eV and below 1.45 eV", "formation_energy_in_r2scan_ev": 4.72, "bonds_of_the_added_Ag": "O at 1.95, O at 2.00, O at 2.01, O at 2.18, O at 2.47 Å", "other_minima": [{"uncorrected_energy_over_this_in_hse06_ev": 0.46, "unpaired_electrons": 2}], "unpaired_electrons_tried_in_either_method": [0, 2], "starts": {"HSE06": 3, "r²SCAN": 15}, "largest_force_ev_per_angstrom": 0.012, "relaxed_positions_of_atoms_that_moved_over_0.15_angstrom": {"In16": [10.54, 1.26, 7.54], "In38": [2.32, 0.78, 6.34], "In40": [8.33, 7.73, 10.19], "O49": [9.39, 9.76, 9.35], "O50": [6.97, 9.78, 7.27], "O51": [4.18, 1.01, 5.33], "O54": [7.81, 6.43, 0.06], "O55": [0.3, 10.5, 7.55], "O66": [6.76, 8.97, 9.77], "O78": [5.7, 7.55, 6.33], "O89": [9.62, 1.03, 5.62], "O97": [2.92, 9.9, 6.54], "O99": [6.75, 1.97, 5.68], "Ag105": [5.71, -0.18, 6.33]}}, {"charge": "−1", "unpaired_electrons": 1, "carriers": "on or beside the defect", "lowest_of_the_charges_tried_at_fermi_levels": "above 1.45 eV", "formation_energy_in_r2scan_ev": 5.72, "correction_included_in_hse06_ev": 0.06, "bonds_of_the_added_Ag": "O at 2.06, O at 2.15, O at 2.20, O at 2.35 Å", "atoms_with_most_spin": [{"atom": "Ag105", "spin": 0.47}, {"atom": "O50", "spin": 0.21, "from_the_added_atom_angstrom": 2.1, "bonds": "Ag at 2.06, In at 2.14, In at 2.19, In at 2.40 Å"}, {"atom": "O42", "spin": 0.14, "from_the_added_atom_angstrom": 2.2, "bonds": "In at 2.12, In at 2.17, In at 2.19, Ag at 2.20 Å"}], "unpaired_electrons_tried_in_either_method": [1], "starts": {"HSE06": 2, "r²SCAN": 14}, "largest_force_ev_per_angstrom": 0.013, "relaxed_positions_of_atoms_that_moved_over_0.15_angstrom": {"In3": [7.32, 2.69, 7.45], "In4": [1.43, 1.68, 11.22], "In5": [4.56, 5.16, 7.85], "In10": [6.53, 4.92, 10.36], "In12": [1.94, 4.26, 6.54], "In16": [10.58, 1.25, 7.55], "In18": [9.21, 5.5, 7.62], "In20": [10.12, 8.76, 7.62], "In23": [1.15, 6.44, 9.06], "In24": [2.28, 9.95, 8.67], "In26": [1.44, 4.15, 3.07], "In28": [9.21, 2.71, 10.22], "In31": [5.61, 8.3, 8.2], "In36": [3.42, 1.34, 3.3], "In37": [5.77, 9.33, -0.26], "In38": [2.31, 0.82, 6.32], "In39": [3.02, 4.43, 10.9], "In40": [8.34, 7.76, 10.22], "In41": [4.8, 3.11, 5.41], "O48": [8.5, 2.91, 3.76], "O49": [9.38, 9.75, 9.38], "O50": [6.93, 9.82, 7.33], "O52": [7.94, 4.02, 9.08], "O54": [7.74, 6.49, 0.08], "O55": [0.28, 10.48, 7.55], "O62": [6.87, 0.35, 10.93], "O63": [2.82, 3.18, 4.25], "O64": [4.81, 3.98, 9.64], "O66": [6.78, 9.04, 9.84], "O70": [8.54, 7.35, 8.21], "O73": [0.4, 4.82, 5.15], "O76": [11.03, 2.17, 9.37], "O78": [5.65, 7.61, 6.28], "O79": [4.83, 11.07, 0.34], "O81": [-0.1, 6.74, 7.34], "O82": [2.43, 4.95, 8.57], "O86": [5.97, 12.42, 8.24], "O87": [5.64, 6.42, 9.05], "O88": [3.32, 2.33, 10.81], "O89": [9.6, 1.04, 5.62], "O93": [0.83, 2.37, 6.72], "O94": [6.19, 4.33, 6.71], "O97": [2.93, 9.91, 6.53], "O98": [1.88, 6.21, 11.05], "O99": [6.68, 2.09, 5.49], "O100": [8.66, 1.38, 8.5], "O101": [3.47, 5.64, 6.12], "O103": [-0.46, 5.26, 9.67], "Ag105": [5.55, -0.13, 6.3]}}, {"charge": "−2", "unpaired_electrons": 0, "carriers": "on or beside the defect", "formation_energy_in_r2scan_ev": 7.37, "correction_included_in_hse06_ev": 0.37, "bonds_of_the_added_Ag": "O at 2.24, O at 2.25, O at 2.48 Å", "other_minima": [{"uncorrected_energy_over_this_in_hse06_ev": 1.03, "unpaired_electrons": 2, "carriers": "some away from the defect"}], "unpaired_electrons_tried_in_either_method": [0, 2], "starts": {"HSE06": 3, "r²SCAN": 16}, "largest_force_ev_per_angstrom": 0.022, "relaxed_positions_of_atoms_that_moved_over_0.15_angstrom": {"In3": [7.31, 2.67, 7.47], "In4": [1.43, 1.71, 11.22], "In5": [4.57, 5.18, 7.83], "In10": [6.54, 4.93, 10.34], "In12": [1.95, 4.27, 6.5], "In16": [10.58, 1.26, 7.55], "In18": [9.23, 5.48, 7.63], "In20": [10.11, 8.76, 7.64], "In23": [1.16, 6.44, 9.05], "In24": [2.29, 9.97, 8.67], "In26": [1.41, 4.18, 3.07], "In28": [9.22, 2.72, 10.22], "In31": [5.65, 8.32, 8.19], "In38": [2.27, 0.81, 6.31], "In39": [3.03, 4.46, 10.89], "In40": [8.34, 7.76, 10.24], "O42": [6.99, 10.16, 4.57], "O49": [9.39, 9.75, 9.39], "O50": [7.04, 9.73, 7.34], "O52": [7.97, 4.04, 9.08], "O54": [7.77, 6.47, 0.09], "O55": [0.29, 10.49, 7.56], "O59": [4.85, 2.4, 2.23], "O64": [4.81, 4.02, 9.65], "O66": [6.79, 9.02, 9.86], "O73": [0.38, 4.83, 5.14], "O76": [11.04, 2.19, 9.36], "O78": [5.64, 7.6, 6.27], "O79": [4.78, 11.14, 0.28], "O81": [-0.09, 6.72, 7.35], "O82": [2.44, 4.97, 8.55], "O86": [6.04, 12.52, 8.42], "O87": [5.66, 6.43, 9.02], "O88": [3.29, 2.37, 10.78], "O89": [9.61, 1.03, 5.63], "O94": [6.2, 4.34, 6.71], "O97": [2.89, 9.9, 6.51], "O98": [1.9, 6.24, 11.04], "O99": [6.67, 2.04, 5.53], "O100": [8.68, 1.38, 8.51], "O101": [3.46, 5.68, 6.11], "O103": [-0.42, 5.23, 9.67]}}]}